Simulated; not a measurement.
{"formula": "Nb6GaAl", "space_group": "Pm-3", "property": "relaxed structure and formation energy", "method": {"name": "r²SCAN", "program": "dft", "known_error": "On alloys and other crystals with few anions or none in our tests, it missed measured formation enthalpies by 0.05 eV per atom and volumes by 1.5% on average. Its competing phases and elements may have used any of our builds. Put on one zero, their energies agreed within 0.13 meV per atom in nine of ten, but about one magnetic run in fifty ended in another state."}, "notes": ["A learned potential took the relaxation's first steps, and DFT finished it. No distortion of lower symmetry was looked for, except any that an order of spins or orbitals brings, so the crystal may be unstable against one.", "The hull is built from a list of measured and predicted phases of these elements, in the same method. Most of those were relaxed by a learned potential and then loosely by DFT, which in a few left the potential's cell as it was.", "In our tests the cohesive energies of 22 transition metals missed by 0.4 eV per atom on average, and a compound carries its elements' errors in proportion.", "The states at the Fermi level are averaged over about 0.1 eV.", "The formation energy is relative to bcc Nb, α-Ga and fcc Al.", "Our list of phases has no other structure of this formula, so none was compared.", "The relaxed crystal is itself among the listed phases, one from the Materials Project."], "values": {"formation_energy_eV_per_atom": -0.234, "energy_above_hull_meV_per_atom": 37, "cohesive_energy_eV_per_atom": 5.86, "band_gap_eV": 0.0, "states_at_fermi_level_per_eV_per_atom": 1.44, "unenhanced_sommerfeld_coefficient_mJ_per_K2_per_mol_of_atoms": 3.39, "density_g_per_cm3": 7.85, "volume_Å3_per_atom": 17.29, "magnetic_order": "none", "dimensions_of_bonding": 3, "is_polar": false, "nearest_neighbours_Å": {"Nb–Nb": 2.56, "Nb–Al": 2.88, "Nb–Ga": 2.9}, "neighbours": {"Nb": "10 Nb (1 at 2.56, 1 at 2.62 and 8 at 3.17 Å), 2 Al at 2.88 Å and 2 Ga at 2.90 Å", "Ga": "12 Nb at 2.90 Å [icosahedron]", "Al": "12 Nb at 2.88 Å [icosahedron]"}, "lowest_mixture_of_other_formulas": [{"formula": "Nb2Al", "space_group": "P4_2/mnm", "share_of_atoms": 0.375, "formation_energy_eV_per_atom": -0.349, "structure_is_from": "the Materials Project"}, {"formula": "Nb3Ga2", "space_group": "P4/mbm", "share_of_atoms": 0.312, "formation_energy_eV_per_atom": -0.449, "structure_is_from": "the Materials Project"}, {"formula": "Nb", "share_of_atoms": 0.312}], "energy_above_that_mixture_meV_per_atom": 37}, "structure": {"cell": {"a": 5.172}, "sites": [["Nb", "6f", 0.2529, 0, 0.5], ["Ga", "1a", 0, 0, 0], ["Al", "1b", 0.5, 0.5, 0.5]], "relaxed_in": "r²SCAN", "before_relaxation": {"source": "a calculated one from the Materials Project", "space_group": "Pm-3", "cell": {"a": 5.2}, "sites": [["Nb", "6f", 0.2545, 0, 0.5], ["Ga", "1a", 0, 0, 0], ["Al", "1b", 0.5, 0.5, 0.5]]}}, "notes_on_the_results": {"notes": ["No lower state came from starting with parallel or opposed spins. The first, coarse run had moments, which died in the relaxation."]}, "run_times": {"relaxation_and_ground_state": ["The learned potential PET-MAD, first guess at the structure, which DFT may not use (8 atoms): 12 s on 4 vCPUs (AMD EPYC).", "r²SCAN single point, 9 runs (8 atoms): from 6 s (250 k-points, light settings) to 17 s (250 k-points, spin-polarised, light settings) on 4 vCPUs (AMD EPYC), summing to 89 s.", "r²SCAN single point, 3 runs (16 atoms, spin-polarised, light settings): from 7 s (5×5×5 k-mesh) to 13 s (128 k-points) on 16 vCPUs (AMD EPYC), summing to 29 s.", "r²SCAN relaxation, 2 runs (8 atoms, 250 k-points, spin-polarised, 6 steps): 9 to 10 s each on 16 vCPUs (AMD EPYC).", "r²SCAN single point with band energies (8 atoms, 432 k-points, bands at 100 k-points): 14 s on 4 vCPUs (AMD EPYC).", "Together these used 20 vCPU-minutes."]}}